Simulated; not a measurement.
{"formula": "Ta4Mn3Ru", "space_group": "Pmmm", "property": "optical response and colour of a metal", "method": {"name": "r²SCAN", "program": "dft", "known_error": "In our tests on 21 metals, its reflectance near 633 nm missed the measured one by 4 percentage points in the median, but by 19 to 28 in copper, TiN and AuAl₂, and in an earlier test by 38 in VN."}, "notes": ["The spectrum is that of independent particles, without local fields or spin–orbit coupling. The free electrons' damping isn't calculated, but taken as 0.1 eV. The transitions between bands are smeared by 0.1 eV, and their lifetimes, which would smooth peaks and dips, are left out.", "A reflectance is a flat surface's at normal incidence, and the colour is that of its mirror reflection in daylight. They and ε are means over polarisations. The film is free-standing and has that mean ε, and the sunlight is AM1.5G. The sphere is far smaller than the wavelength, and a value for a range is a mean over photon energy.", "The lowest plasmon is taken as the first energy at which ε₁ rises through zero with an ε₂ under 2, or under 5 if that zero is sharp. The strongest peak of energy loss can lie far higher. Over 8 eV ε₁ often grazes zero, so the plasmon can be many eV wide, and another zero could have counted. Its energy hasn't been tested against measurement."], "structure": {"cell": {"a": 3.074, "b": 4.36, "c": 8.674}, "sites": [["Ta", "1a", 0, 0, 0], ["Ta", "1c", 0, 0, 0.5], ["Ta", "2r", 0, 0.5, 0.2406], ["Mn", "1f", 0.5, 0.5, 0], ["Mn", "2s", 0.5, 0, 0.25], ["Ru", "1h", 0.5, 0.5, 0.5]], "relaxed_in": "r²SCAN", "starting_structure": "a calculated one from the Alexandria database"}, "values": {"unscreened_plasma_energy_of_free_electrons_eV": 4.16, "least_unscreened_plasma_energy_over_polarisations_eV": 3.46, "polarisation_of_plasmon_and_onset": "along a", "lowest_plasmon_eV": 22.31, "interband_onset_eV": null, "reflectance_percent": {"450 nm": 59, "550 nm": 58, "633 nm": 56, "650 nm": 56}, "permittivity_at_633_nm": {"ε1": 20, "ε2": 31}, "interband_ε2": {"0.5 eV": 29, "0.75 eV": 21, "1 eV": 17, "1.25 eV": 18, "1.5 eV": 21, "2 eV": 31, "3 eV": 28, "5 eV": 16}, "colour_CIELAB": {"L*": 81, "a*": -1, "b*": -1, "C*": 2}, "sunlight_absorbed_by_an_opaque_piece_percent": 45, "daylight_through_a_10_nm_film_percent": 12, "width_of_hyperbolic_range_eV": 0.0, "absorption_of_a_small_sphere_in_water_um2_per_um3": {"400 to 700 nm": 6.9, "700 to 1350 nm": 3.0}, "mean_interband_ε2_from_800_to_2500_nm": 20}, "ground_state": {"method": "r²SCAN", "program": "dft", "energy_above_hull_meV_per_atom": 8, "magnetic_order": "none"}, "notes_on_the_results": {"notes": ["The free electrons' plasma energy is 4.16 eV (4.5 along a, 4.5 along b and 3.5 along c). The plasmon is given for light polarised along a, where the crystal conducts best. That polarisation's ε₁ first rises through zero at 0.77 eV, but with an ε₂ of 23 that is too damped to count as a plasmon. The lowest zero that is sharp, or has little loss, is the plasmon at 22.31 eV.", "Up to 8 eV, the mean ε₂ of the transitions between bands has a local peak of 37 at 2.4 eV. For light polarised along a, the ε₂ of the transitions between bands is already over 1 at 0.3 eV, the lowest energy that is looked at, so no onset is given. A clear window, in which it stays under 1 just above the plasmon, is looked for only where the plasmon lies under 5 eV.", "Between 0.5 and 5 eV, a small sphere of it in water absorbs with its most prominent peak at 0.88 eV, where its cross-section for each volume is 3.7 μm² per μm³ and ε is 6.7 + 19i for the polarisation that absorbs most. By 5 eV that cross-section has risen further, to 33. The sphere's plasmon needs ε₁ near −3.5 and a small ε₂.", "From 3.00 eV to 3.21 eV, ε₁ is negative for one polarisation and positive for another. But to count as hyperbolic it has to be larger in size than ε₂ in both, and no such range is 0.05 eV wide. Within that stretch it comes nearest at 3.09 eV, where ε is −1.2 + 28i along a, 1.3 + 28i along b and 1.1 + 27i along c."]}, "run_times": {"this_property": ["r²SCAN single point with independent-particle optics (8 atoms, 512 k-points, 137 bands, k·p interpolation between the k-points): 3.1 min on 4 vCPUs (AMD EPYC)."]}}